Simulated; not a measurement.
{"formula": "Mg6NiO8", "space_group": "Fm-3m", "property": "lattice thermal conductivity", "of": {"temperature_K": 300}, "method": {"name": "the phonons' Boltzmann equation with three-phonon, four-phonon and isotope scattering, and wave-like tunnelling between branches, on forces from r²SCAN+U", "program": "The DFT code, phono3py 4.13 and FourPhonon 1.3, with our own scripts for the force constants", "known_error": "In our test of r²SCAN near 300 K on 44 crystals that are bonded in three dimensions, it lay typically 13% above single crystals' measured values and 50% above polycrystals', and one in ten was off by a factor of 2."}, "notes": ["The crystal is taken as perfectly ordered, and any mixing of its elements on one kind of site, as in a solid solution, would usually lower the conductivity, and greatly if their masses differ widely.", "The conductivity is a mean over directions, for the perfect lattice as it is at 0 K, whether or not that survives to this temperature.", "The force constants were fitted to the forces in 42 randomly displaced supercells, with Born charges found by perturbation theory with r²SCAN+U.", "The strongest bonds set the cubic forces' share, which says little of a loosely held atom.", "The carriers' medians are weighted by the heat that each mode carries, and that of the free path needn't be the product of the other two. These medians follow whichever modes still carry the heat, so more scattering can raise them.", "Branches are counted from the lowest at each wavevector.", "The phonons' mesh has 729 wavevectors, and a listed mode's share of the heat is that of all its equivalent wavevectors together. The modes nearest Γ also stand for the longer waves that the mesh misses, so their shares, and those of the lowest frequencies, depend on the mesh.", "Tunnelling between branches is in the conductivity, and is left out of the shares of the heat and of the medians.", "The grains' walls are taken to scatter every phonon.", "An element's sites are numbered in the order in which the structure lists them.", "Wavevectors q are in the reciprocal axes of the conventional cell.", "The remaining notes are on the crystal's structure and ground state.", "In a compound of low-spin Fe, Co or Ni without moments, the gap in r²SCAN+U can be too wide as well as too narrow."], "structure": {"cell": {"a": 8.327}, "sites": [["Mg", "24d", 0, 0.25, 0.25], ["Ni", "4a", 0, 0, 0], ["O", "8c", 0.25, 0.25, 0.25], ["O", "24e", 0.2275, 0, 0]], "relaxed_in": "r²SCAN+U (U = 2.4 eV on Ni)", "starting_structure": "a calculated one from the Alexandria database"}, "values": {"conductivity_W_per_m_K": 20, "isotopically_pure_conductivity_W_per_m_K": 21, "conductivity_in_100_nm_grains_W_per_m_K": 12, "frequency_below_which_heat_is_carried_in_100_nm_grains_cm-1": {"50%": 167, "90%": 418}, "percent_of_heat_by_the_lowest_three_branches_in_100_nm_grains": 67, "lattice_thermal_diffusivity_mm2_per_s": 6.6, "isochoric_heat_capacity_MJ_per_m3_K": 3.09, "heat_carriers": {"median_free_path_nm": 49, "median_speed_km_per_s": 5.2, "median_lifetime_ps": 9.6, "percent_of_heat_capacity_that_carries_half_the_heat": 1.0}, "frequency_below_which_heat_is_carried_cm-1": {"50%": 120, "90%": 352}, "percent_of_heat_by_frequency_cm-1": {"0 to 50": 14, "50 to 100": 24, "100 to 150": 23, "150 to 200": 14, "200 to 250": 7, "250 to 300": 3, "300 to 350": 4, "350 to 400": 3, "400 to 450": 3, "over 450": 5}, "percent_of_heat_by_branch": {"1": 19, "2": 35, "3": 26, "4": 1, "5": 1, "6": 1, "7 to 45": 17}, "modes_that_carry_the_most_heat": [{"branch": 3, "at": "q = (1/9, 1/9, 1/9)", "equivalent_wavevectors": 8, "frequency_cm-1": 70, "speed_km_per_s": 9.0, "lifetime_ps": 45, "percent_of_heat": 10.4}, {"branch": 2, "at": "q = (2/9, 0, 0)", "equivalent_wavevectors": 6, "frequency_cm-1": 50, "speed_km_per_s": 5.5, "lifetime_ps": 89, "percent_of_heat": 5.4}, {"branch": 1, "at": "q = (2/9, 0, 0)", "equivalent_wavevectors": 6, "frequency_cm-1": 50, "speed_km_per_s": 5.5, "lifetime_ps": 89, "percent_of_heat": 5.4}, {"branch": 2, "at": "q = (2/9, 2/9, 0)", "equivalent_wavevectors": 12, "frequency_cm-1": 71, "speed_km_per_s": 5.6, "lifetime_ps": 48, "percent_of_heat": 5.1}, {"branch": 2, "at": "q = (4/9, 2/9, 0)", "equivalent_wavevectors": 24, "frequency_cm-1": 110, "speed_km_per_s": 5.3, "lifetime_ps": 23, "percent_of_heat": 3.6}, {"branch": 1, "at": "q = (1/3, 1/9, 1/9)", "equivalent_wavevectors": 24, "frequency_cm-1": 80, "speed_km_per_s": 5.2, "lifetime_ps": 16, "percent_of_heat": 2.6}, {"branch": 3, "at": "q = (1/3, 1/9, 1/9)", "equivalent_wavevectors": 24, "frequency_cm-1": 129, "speed_km_per_s": 8.1, "lifetime_ps": 6.2, "percent_of_heat": 2.4}, {"branch": 3, "at": "q = (2/9, 2/9, 0)", "equivalent_wavevectors": 12, "frequency_cm-1": 111, "speed_km_per_s": 8.3, "lifetime_ps": 11, "percent_of_heat": 2.4}], "heat_capacity_weighted_anharmonic_linewidth_percent_of_frequency": 0.71, "cubic_forces_at_classical_thermal_displacements_percent_of_harmonic": 13, "four_phonon_percent_of_heat_carrying_phonons_scattering": 4, "tunnelling_percent_of_conductivity": 4}, "ground_state": {"method": "r²SCAN+U", "program": "dft", "energy_above_hull_meV_per_atom": 0, "magnetic_order": "none"}, "notes_on_the_results": {"notes": ["The conductivity would be 4% higher without four-phonon scattering, and unchanged in the relaxation-time approximation.", "Our own correction for the longest sound waves, which phono3py's mesh samples poorly, gives 13% of the conductivity.", "Tunnelling isn't calculated again for the mean values without four-phonon scattering, with one isotope of each element and in grains, but is held at 0.74 W/(m K).", "By the fitted force constants, the lowest optical mode at Γ is 234 cm⁻¹, with 95% of its kinetic energy on Mg; and the lowest mode of the waves that double the cell, at L, is 148 cm⁻¹, moving the atoms mostly across the wavevector, with 38% of its kinetic energy on Mg, 36% on O (30% on O2) and 26% on Ni.", "A separate calculation of its harmonic spectrum, by frozen waves, found no imaginary mode at its own wavevectors."]}, "run_times": {"this_property": ["Drawing of randomly displaced supercells: 2 s on 4 vCPUs (AMD EPYC).", "r²SCAN+U single point, 36 runs: from 7 s (60 atoms, 9 k-points) to 17 s (75 atoms, 2×2×2 k-mesh) on 16 vCPUs, summing to 7.3 min.", "r²SCAN+U single point, 10 runs (45 atoms): from 14 s (9 k-points) to 22 s (12 k-points) on 4 vCPUs (AMD EPYC), summing to 3.1 min.", "r²SCAN+U DFPT permittivity and Born charges with their ground state (15 atoms, 5×5×5 k-mesh, 6×6×6 k-mesh for the field's response in a reduced basis): 72 s on 16 vCPUs (AMD EPYC).", "phono3py and FourPhonon, phonon Boltzmann transport with three-phonon scattering and randomly sampled four-phonon processes, after a fit of force constants to given forces (15 atoms, 729 three-phonon q-points): 90 s on 16 vCPUs (Intel Xeon).", "Together these used 2.9 vCPU-hours."]}}